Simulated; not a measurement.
{"formula": "Rh2GaSi", "space_group": "P4/mmm", "property": "electric field gradients and quadrupole couplings", "method": {"name": "r²SCAN", "program": "dft", "known_error": "In our tests on 74 crystals, 83 quadrupole couplings of various elements lay typically 10% from the measured ones, and within 25% four times in five, though small ones can be far off."}, "notes": ["The gradients are for atoms at rest. Vzz is the tensor's principal value of largest size. A coupling is the size of eQVzz/h, for the isotope's tabulated quadrupole moment Q (Stone, IAEA, INDC(NDS)-0833, 2021)."], "caution": "Some of these results are doubtful; see the notes after them.", "values": {"sites": {"Rh": {"Vzz_1e21_V_per_m2": 1.16, "asymmetry": 0.0}, "Ga": {"Vzz_1e21_V_per_m2": -4.92, "asymmetry": 0.0, "Vzz_axis": "along c", "isotope": "69Ga", "quadrupole_coupling_size_MHz": 20.4, "highest_NQR_line_MHz": 10.2}, "Si": {"Vzz_1e21_V_per_m2": -1.17, "asymmetry": 0.0}}}, "structure": {"cell": {"a": 2.835, "c": 6.612}, "sites": [["Rh", "2g", 0, 0, 0.2785], ["Ga", "1c", 0.5, 0.5, 0], ["Si", "1d", 0.5, 0.5, 0.5]], "relaxed_in": "r²SCAN", "starting_structure": "a calculated one from the Alexandria database"}, "ground_state": {"method": "r²SCAN", "program": "dft", "energy_above_hull_meV_per_atom": 84, "magnetic_order": "none"}, "notes_on_the_results": {"notes": ["By Löwdin's projections, Ga's p orbital along the axis of Vzz holds 0.82 electrons, and the two across it 0.69 each on average. These counts move charge from anions to cations, so they compare only between sites with like neighbours, and to about 0.03 electron. In our tests an imbalance of under 0.2 electron followed the gradient poorly.", "At Rh and Si, a coarser mesh of k-points may change the gradient by up to a quarter, or by 0.04 × 10²¹ V/m² where it is small."]}, "run_times": {"this_property": ["r²SCAN single point with electric field gradients (4 atoms, 18,816 k-points): 14 s on 16 vCPUs (AMD EPYC).", "r²SCAN single point with electric field gradients (4 atoms, 7,200 k-points): 25 s on 4 vCPUs (AMD EPYC).", "r²SCAN single point (4 atoms, 3,920 k-points): 20 s on 4 vCPUs (Intel Xeon).", "Together these used 6.7 vCPU-minutes."]}}